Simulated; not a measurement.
{"formula": "SrPdBi", "space_group": "I4_1md", "property": "optical response and colour of a metal", "method": {"name": "r²SCAN+rVV10", "program": "dft", "known_error": "In our tests on 21 metals, its reflectance near 633 nm missed the measured one by 4 percentage points in the median, but by 19 to 28 in copper, TiN and AuAl₂, and in an earlier test by 38 in VN."}, "notes": ["The spectrum is that of independent particles, without local fields or spin–orbit coupling. The free electrons' damping isn't calculated, but taken as 0.1 eV. The transitions between bands are smeared by 0.1 eV, and their lifetimes, which would smooth peaks and dips, are left out.", "The lowest plasmon is taken as the first energy at which ε₁ rises through zero with an ε₂ under 2, or under 5 if that zero is sharp. The strongest peak of energy loss can lie far higher. Over 8 eV ε₁ often grazes zero, so the plasmon can be many eV wide, and another zero could have counted. Its energy hasn't been tested against measurement."], "caution": "The crystal's structure or ground state is in some doubt; see the notes after the results.", "structure": {"cell": {"a": 4.556, "c": 16.395}, "sites": [["Sr", "4a", 0, 0, 0], ["Pd", "4a", 0, 0, 0.421], ["Bi", "4a", 0, 0, 0.5845]], "relaxed_in": "r²SCAN+rVV10", "starting_structure": "a calculated one from the Alexandria database"}, "values": {"unscreened_plasma_energy_of_free_electrons_eV": 3.5, "least_unscreened_plasma_energy_over_polarisations_eV": 3.16, "polarisation_of_plasmon_and_onset": "across c", "lowest_plasmon_eV": 10.81, "interband_onset_eV": null, "reflectance_percent": {"450 nm": 40, "550 nm": 41, "633 nm": 48, "650 nm": 47}, "permittivity_at_633_nm": {"ε1": -2.8, "ε2": 13}, "interband_ε2": {"0.5 eV": 30, "0.75 eV": 26, "1 eV": 10, "1.25 eV": 10, "1.5 eV": 11, "2 eV": 11, "3 eV": 8.4, "5 eV": 5.4}, "plasmonic_quality_−ε1/ε2_at_633_nm": 0.21, "colour_CIELAB": {"L*": 71, "a*": 3, "b*": 3, "C*": 4}, "sunlight_absorbed_by_an_opaque_piece_percent": 54, "daylight_through_a_10_nm_film_percent": 46, "width_of_hyperbolic_range_eV": 0.22, "absorption_of_a_small_sphere_in_water_um2_per_um3": {"400 to 700 nm": 21, "700 to 1350 nm": 11}, "mean_interband_ε2_from_800_to_2500_nm": 17}, "ground_state": {"method": "r²SCAN+rVV10", "program": "dft", "energy_above_hull_meV_per_atom": 30, "magnetic_order": "none"}, "notes_on_the_results": {"notes": ["A reflectance is a flat surface's at normal incidence, and the colour is that of its mirror reflection in daylight. They and ε are means over polarisations. The film is free-standing, and the sunlight is AM1.5G. The sphere is far smaller than the wavelength, and a value for a range is a mean over photon energy.", "The crystal is so anisotropic that the film is calculated from the whole tensor of ε, and not from its mean. The film's value is the daylight that passes through flat grains which are much wider than the wavelength, averaged over all their orientations, for unpolarised light that falls face on. A single crystal 10 nm thick would pass 44 to 54%, depending on its orientation. A film whose grains are far smaller than its thickness would pass 46%, by Bruggeman's effective medium. We haven't tested either model of the grains against a measured film, and grains of a size between them can give a value outside both.", "The free electrons' plasma energy is 3.50 eV (3.7 across c and 3.2 along c). The plasmon is given for light polarised across c, where the crystal conducts best. That polarisation's ε₁ first rises through zero at 1.29 eV, but with an ε₂ of 5.0 that is too damped to count as a plasmon. With such a loss a zero counts only if its width is under a fifth of its energy, and this one's width is 0.59 eV. The lowest zero that is sharp, or has little loss, is the plasmon at 10.81 eV. By axis, the lowest plasmons are: none under 8 eV (a zero at 1.29 eV is too damped) across c and 6.14 eV (a zero at 0.43 eV is too damped) along c.", "Up to 8 eV, the mean ε₂ of the transitions between bands has local peaks of 14 at 1.8 eV, 10 at 2.8 eV and 5.4 at 6.7 eV. For light polarised across c, the ε₂ of the transitions between bands is already over 1 at 0.3 eV, the lowest energy that is looked at, so no onset is given. A clear window, in which it stays under 1 just above the plasmon, is looked for only where the plasmon lies under 5 eV.", "At 633 nm, by axis, ε is 1.7 + 9.3i across c and −12 + 21i along c. Depending on the polarisation, it reflects 38% across c and 67% along c, a contrast of 29 points.", "Between 0.5 and 5 eV, a small sphere of it in water absorbs with its most prominent peak at 1.14 eV, where its cross-section for each volume is 17 μm² per μm³ and ε is −2.8 + 5.3i for the polarisation that absorbs most. By 5 eV that cross-section has risen further, to 65. The sphere's plasmon needs ε₁ near −3.5 and a small ε₂.", "From 2.22 eV to 2.44 eV the crystal is hyperbolic: ε₁ is negative for one polarisation and positive for another, and in both larger in size than ε₂. The loss matters least at 2.38 eV, where ε is 7.3 + 6.1i across c and −5.5 + 4.5i along c. Its lower end is set by the positive ε₁, and just beyond it ε is 5.0 + 5.1i across c. Its upper end is set by the negative ε₁, and just beyond it ε is −4.1 + 4.2i along c.", "The remaining notes are on the crystal's structure and ground state.", "The crystal lies 30 meV per atom above another structure of this formula, one built by analogy with a form of CaPdBi, in space group Pnma."]}, "run_times": {"this_property": ["r²SCAN+rVV10 single point with independent-particle optics (6 atoms, 400 k-points, 200-point k-mesh for the optics, 111 bands, k·p interpolation between the k-points): 99 s on 4 vCPUs (Intel Xeon)."]}}